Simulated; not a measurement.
{"formula": "Ca3InO", "space_group": "Pm-3m", "property": "magnetic moments under pressure", "method": {"name": "r²SCAN, from cells of slightly less and more volume with the shape and atoms relaxed, at 0 K", "program": "dft", "known_error": "In our tests of r²SCAN on three strongly magnetic metals, the net moment's fall with pressure was within 12% of the measured one in two of them, but three times too small in YFe₂, and in 29 crystals whose d ln m/d ln V was 1 or more, another meta-GGA found no magnetic order in half, and typically differed by a factor of two in the rest."}, "caution": "The crystal's structure or ground state is in some doubt; see the notes after the results.", "values": {"log_moment_slope_with_log_volume": 0.14, "hydrostatic_bulk_modulus_GPa": 54.1}, "structure": {"cell": {"a": 4.86}, "sites": [["Ca", "3c", 0, 0.5, 0.5], ["In", "1a", 0, 0, 0], ["O", "1b", 0.5, 0.5, 0.5]], "relaxed_in": "r²SCAN", "starting_structure": "a calculated one, made by putting other elements into a structure from the Materials Project or the Crystallography Open Database and relaxing it with the learned potential PET-OMat"}, "ground_state": {"method": "r²SCAN", "program": "dft", "energy_above_hull_meV_per_atom": 0, "magnetic_order": "ferromagnetic", "kind_of_order_is_decided_in_this_method": false}, "notes_on_the_results": {"notes": ["With 2% less and more volume (steps of 0.02 in ln V), and the shape and atoms relaxed, in the same magnetic order, the pressure changes by +1.13 and −1.04 GPa, which is a bulk modulus of 54.1 GPa.", "The integral of the spin density's size, which is 0.07 μB per atom, changes by −0.19% when squeezed and by +0.35% when stretched, so d ln m/d ln V is 0.14. The net moment changes by 0.000 and +0.001 μB per formula unit.", "The remaining notes are on the crystal's structure and ground state.", "The magnetic order is undecided, since a rougher run with opposed spins, which are slight within the atomic spheres, ended near or below parallel spins and wasn't followed up. DFT often gives a metal weak moments that the real one lacks, so this one's may not be real."]}, "run_times": {"this_property": ["r²SCAN relaxation in a fixed cell, 3 runs (5 atoms, 686 k-points, spin-polarised, 1 step): 13 to 15 s each on 4 vCPUs (AMD EPYC), summing to 42 s."]}}